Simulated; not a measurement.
{"formula": "Ba2HoTaO6", "space_group": "I4/m", "property": "Raman spectrum", "method": {"name": "harmonic modes at Γ, from force constants, Born charges and Raman tensors by perturbation theory in r²SCAN, with Placzek's formula for a powder's areas at 532 nm and 300 K, off resonance", "program": "Our DFT code, with our own scripts for the modes, their symmetries and their areas", "known_error": "In our tests on 40 insulators, half of 110 measured Raman lines were met within 1.4%, and nine in ten within 7%; the line of largest area was the one that is measured strongest in 8 of 10 crystals (whose spectra we took from memory), and no efficiency was set against a measured one."}, "notes": ["Strongest means of largest area. Widths aren't calculated, and a narrow line may stand taller.", "Only a few kinds of bond are examined in naming a mode's motion, so it may also stretch others.", "Our tests of these vibrations against measurement had no crystal with a partly filled 4f shell in the core.", "The values leave out spin–orbit coupling.", "The remaining notes are on the crystal's structure and ground state.", "Ho is calculated as trivalent, with its 4f electrons held in the core, so their moment and levels are left out. Its PAW file is pslibrary's, regenerated with an added f projector that was set by agreement with VASP.", "The gap in r²SCAN is usually too narrow, but the 4f levels that are left out, above all Pr's and Tb's, can really lie inside a wide gap, and make the real one narrower still.", "With spin–orbit coupling a gap in r²SCAN is usually too narrow, so it needn't be nearer the real one than the gap without.", "The ground state's values with spin–orbit coupling are our DFT code's without it, plus the changes that VASP finds in r²SCAN, since our DFT code can't add it with our PAW files that hold 4f electrons in the core."], "caution": "Some of these results are doubtful; see the notes after them.", "structure": {"cell": {"a": 5.954, "c": 8.454}, "sites": [["Ba", "4d", 0, 0.5, 0.25], ["Ho", "2a", 0, 0, 0], ["Ta", "2b", 0, 0, 0.5], ["O", "4e", 0, 0, 0.2638], ["O", "8h", 0.2423, 0.2856, 0]], "relaxed_in": "r²SCAN", "starting_structure": "a calculated one from the Materials Project"}, "values": {"lines_allowed_by_symmetry": 9, "strongest_line_cm-1": 101, "strongest_line_percent_of_area": 25, "strongest_line_efficiency_1e-9_per_cm_per_sr": 45, "total_efficiency_1e-9_per_cm_per_sr": 180, "lines": [{"frequency_cm-1": 24, "symmetry": "Eg", "area_percent_of_strongest": null, "kinetic_energy_and_motion": "O 99%"}, {"frequency_cm-1": 97, "symmetry": "Ag", "area_percent_of_strongest": 66, "kinetic_energy_and_motion": "O 100%"}, {"frequency_cm-1": 101, "symmetry": "Eg", "area_percent_of_strongest": 100, "kinetic_energy_and_motion": "Ba 98%"}, {"frequency_cm-1": 104, "symmetry": "Bg", "area_percent_of_strongest": 54, "kinetic_energy_and_motion": "Ba 99%"}, {"frequency_cm-1": 384, "symmetry": "Eg", "area_percent_of_strongest": 60, "kinetic_energy_and_motion": "O 99%"}, {"frequency_cm-1": 386, "symmetry": "Bg", "area_percent_of_strongest": 38, "kinetic_energy_and_motion": "O 99%"}, {"frequency_cm-1": 580, "symmetry": "Ag", "area_percent_of_strongest": "<1", "kinetic_energy_and_motion": "O 100%; stretches Ta–O"}, {"frequency_cm-1": 580, "symmetry": "Bg", "area_percent_of_strongest": 10, "kinetic_energy_and_motion": "O 100%; stretches Ta–O"}, {"frequency_cm-1": 821, "symmetry": "Ag", "area_percent_of_strongest": 78, "kinetic_energy_and_motion": "O 100%; stretches Ta–O"}], "optical_modes_by_where_symmetry_allows_them": {"Raman": "3Ag + 3Bg + 3Eg", "infrared": "4Au + 5Eu", "neither Raman nor infrared": "Bu"}, "mean_electronic_permittivity": 4.28}, "ground_state": {"method": "r²SCAN", "program": "our DFT code", "energy_above_hull_meV_per_atom": 0, "magnetic_order_without_4f_moments": "none"}, "notes_on_the_results": {"notes": ["Its lines under 50 cm⁻¹ aren't counted among the strongest, in the shares or in the efficiencies. They lie close to the laser's own line, and their areas go nearly as the inverse square of an unsure frequency. As calculated, and in percent of the strongest line above 50 cm⁻¹, the area is 494 at 24 cm⁻¹.", "The line at 821 cm⁻¹ is 78% as strong as the strongest, so the calculation's error could make them change places.", "For the three strongest lines above 50 cm⁻¹, the sites with at least 15% of the kinetic energy are: Ba (98%) in the Eg line at 101 cm⁻¹; O2 (66%) and O1 (34%) in the Ag line at 821 cm⁻¹; O2 (100%) in the Ag line at 97 cm⁻¹. An element's sites are numbered in the structure's order.", "A separate calculation of its harmonic spectrum, by frozen waves, found no imaginary mode at its own wavevectors.", "The remaining notes are on the crystal's structure and ground state.", "The ground state's band edges weren't searched for again with spin–orbit coupling, so its gap with that may be too wide."]}, "run_times": {"this_property": ["Our DFT code, r²SCAN DFPT Γ-point phonons, permittivity and Born charges with their ground state (10 atoms, 4×4×4 k-mesh, 4×4×4 k-mesh for the field's response in a reduced basis, 288-point k-mesh for the sum of the electric susceptibility): 2.9 min on 16 vCPUs (AMD EPYC).", "Our DFT code, r²SCAN DFPT Raman tensors and χ⁽²⁾ with their ground state (10 atoms, 3×3×3 k-mesh, 4×4×4 k-mesh for the field's response in a reduced basis): 4.1 min on 16 vCPUs (Intel Xeon).", "Together these used 1.8 vCPU-hours."]}}